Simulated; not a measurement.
{"formula": "La3YO6", "space_group": "R-3", "property": "point defect", "of": {"defect": "N on O's site", "site": ["O", "18f", 0.0303, 0.2121, 0.4056]}, "method": {"name": "HSE06 supercell at one k-point, with the atoms held where r²SCAN left them after a search in PBEsol, and corrected for its size", "program": "VASP 6.6.1, with our DFT code for the band gap and the permittivities, and pydefect 0.10.1 for the correction", "known_error": "Only two deep acceptors' levels were checked, which were 0.06 and 0.13 eV deeper than measured."}, "notes": ["Only the nearest neighbours are listed, so longer bonds may be left out.", "The remaining notes are on the crystal's structure and ground state.", "The gap in r²SCAN is typically 20 to 30% too narrow, by our tests."], "caution": "Some of these results are doubtful; see the notes after them.", "structure": {"cell": {"a": 10.145, "c": 11.787}, "sites": [["La", "18f", 0.0384, 0.2661, 0.2089], ["Y", "3a", 0, 0, 0], ["Y", "3b", 0, 0, 0.5], ["O", "18f", 0.0274, 0.1845, 0.8776], ["O", "18f", 0.0303, 0.2121, 0.4056]], "relaxed_in": "r²SCAN", "starting_structure": "a calculated one from the Alexandria database"}, "values": {"host_band_gap_eV": 5.38, "stable_charges": [3, 2, 0, -1], "transition_levels": [{"charges": "+3/+2", "above_valence_band_eV": 0.27, "below_conduction_band_eV": 5.11}, {"charges": "+2/0", "above_valence_band_eV": 1.72, "below_conduction_band_eV": 3.66}, {"charges": "0/-1", "above_valence_band_eV": 2.3, "below_conduction_band_eV": 3.08}]}, "ground_state": {"method": "r²SCAN", "program": "our DFT code", "energy_above_hull_meV_per_atom": 4, "magnetic_order": "none"}, "notes_on_the_results": {"notes": ["Charges from +3 to −1 were calculated, in a supercell of 60 atoms whose images lie 10.1 Å apart. There, at one mean-value k-point, away from Γ, VASP relaxed 21 defect structures with PBEsol, and then, with r²SCAN, the best at each charge that the defect held. A relaxation stops, often at its first step in the second functional, once it is predicted to gain under 4 meV more in the first or 8 meV in the second, and that gain is counted. One that runs out of steps may have up to 50 meV left. The size correction (after Kumagai and Oba) uses a static permittivity of 14.9 to 16.6 by axis. Of two sites it is on the one that is lowest at a charge of −1, by 0.09 eV in PBEsol. Its other charges were started only there, and on another site its levels may differ.", "VASP then ran HSE06 on five of the defect's structures and on the perfect cell, with the atoms held. Those are the states that were stable in r²SCAN or might become so, and the hybrid hasn't tested any other charge. The valence-band top is the perfect cell's highest level, moved by r²SCAN's step from its k-point to the true top, and the gap of 5.4 eV is HSE06's by our DFT code.", "As the Fermi level rises through the gap, the defect's charge goes from +3 to +2, then 0, then −1. (+3/+2) lies 0.27 eV above the valence-band top and 5.11 eV below the conduction-band bottom. (+2/0) lies 1.72 eV above the valence-band top and 3.66 eV below the conduction-band bottom. It takes more than one electron at once (negative U), and there the charge +1 lies 0.33 eV higher. (0/−1) lies 2.30 eV above the valence-band top and 3.08 eV below the conduction-band bottom.", "Counting from the valence-band top, the study from r²SCAN's energies, in the same gap, has (+3/+2) at 0.35 eV; (+2/0) at 1.57 eV; (0/−1) at 2.27 eV.", "At a charge of −1, it has 1 Y at 2.28 Å and 3 La at 2.33 to 2.44 Å, where O had 1 Y at 2.30 Å and 3 La at 2.37 to 2.52 Å. At a charge of 0, with one unpaired electron and 80% of the atoms' spin on one N, it has 1 Y at 2.40 Å and 3 La at 2.42 to 2.60 Å, where O had 1 Y at 2.30 Å and 3 La at 2.37 to 2.52 Å. At a charge of +2, with one unpaired electron and 91% of the atoms' spin on one N and one O, it has 1 O at 1.38 Å, 1 Y at 2.41 Å and 1 La at 2.57 Å, where O had 1 Y at 2.30 Å and 3 La at 2.37 to 2.52 Å (of which 2 La are now 2.63 to 2.74 Å away), and lies 0.4 Å off the site, and one O atom has moved 1.4 Å towards the defect's site. At a charge of +3, it has 1 O at 1.29 Å, 1 Y at 2.40 Å and 1 La at 2.63 Å, where O had 1 Y at 2.30 Å and 3 La at 2.37 to 2.52 Å (of which 2 La are now 2.82 to 3.02 Å away), and lies 0.6 Å off the site, and one O atom has moved 1.3 Å towards the defect's site.", "At a charge of +3, HSE06 leaves a force of 2.1 eV/Å, net of any in the perfect cell, on an atom, so that state might gain up to some tenths of an eV by relaxing.", "Much of the conduction-band bottom lies on La, whose 4f levels r²SCAN misplaces, so the defect's levels are less sure than usual. That near the valence-band top, and at so high a charge, (+3/+2) may not lie in the gap at all, given the error of the correction for the cell's size.", "In the study in r²SCAN, the last hole at a charge of +3 is bound hardly more deeply, if at all, than one that traps itself in the perfect crystal, which gains 0.47 eV with its self-interaction avoided. So it may belong or pass to the host, and that charge may not be stable. HSE06 often makes so wide a gap too narrow, by a few tenths of an eV or, in the widest, by over 2 eV, so levels may lie further from one edge or both than is given, and one just inside the true gap may be missed.", "The remaining notes are on the crystal's structure and ground state.", "Learned potentials relaxed some other structures of this formula and put them higher, and DFT didn't calculate them, so one may still be lower."]}, "run_times": {"this_property": ["Our DFT code, r²SCAN single point (20 atoms, 32 k-points): 11 s on 4 vCPUs (Intel Xeon 6975P-C).", "Our DFT code, HSE06 single point with band energies (20 atoms, 3×3×3 k-mesh, bands at 1 k-point): 72 s on 16 vCPUs (AMD EPYC).", "Our DFT code, r²SCAN single point with band energies (20 atoms, 54 k-points, bands at 4 k-points): 6 s on 16 vCPUs (AMD EPYC).", "Our DFT code, r²SCAN DFPT Γ-point phonons, permittivity and Born charges with their ground state (20 atoms, 32 k-points, further k-points of its own for the field's response): 32 s on 16 vCPUs (AMD EPYC).", "pydefect, finite-size charge corrections, 27 runs: 2 to 3 s each on 4 vCPUs (AMD EPYC), summing to 59 s.", "Its runs, timed or not, include those on the perfect crystal, and the semilocal search for the defect's structures."]}}